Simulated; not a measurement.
{"material": "amorphous Zn₀.₆Ti₀.₄O₁.₄ on 4H-SiC", "family": "amorphous insulators on GaN and silicon carbide", "design": {"channel": "4H-SiC", "host": "Zn", "guest": "Ti", "share": 0.4, "nitrogen": 0}, "what": "one cell of amorphous Zn₀.₆Ti₀.₄O₁.₄", "formula": "Ti20Zn30O70", "method": "Quenched from the melt with the learned potential PET-MAD, which also gave the vibrations, and relaxed with its cell in r²SCAN (our DFT code). The gap with vibrations is from one snapshot, so its difference from the gap at rest is noisy. A gap is at Γ. It passes over one filled level for every 20 anions, and up to as many empty ones that are spread over fewer than ten atoms. The optical permittivity is from r²SCAN in VASP.", "check_against_measurements": {"summary": "Barriers for holes were compared with 18 photoemission values from three groups, mostly of simple oxides on GaN. A change of insulator within one group's values was 0.63 eV off, against 1.03 eV for predicting no change, but among the metal oxides alone it was hardly better than predicting no change. Barriers for electrons failed the same check (1.6 eV off, no better than no change), and oxynitrides, the interface's own dipole and the other properties are unchecked.", "properties": {"barrier for holes": {"bar": "missed, with an error in a change of 0.63 eV, where 0.5 was allowed and predicting no change gives 1.03", "least_change_taken_as_resolved": "0.65 eV"}}, "failed": {"barrier for electrons": "an error in a change of 1.63 eV, against a bar of 0.50 and 1.60 for predicting no change"}}, "known_limit": "Against 12 measured cases on GaN and SiC, ten of this method's conduction edges were within about 0.8 eV, as often high as low. MgO's was about 3 eV too low, and that of an oxide of Al and Ti 1.5 eV too high. So a change in the barrier for electrons between insulators was no better than predicting none.", "caveats": ["By our own rule, a cell is partly crystallised if its cations' strongest Bragg peak is over half a perfect crystal's. Glassy ones have 0.15 to 0.4 of it, and some lie between.", "The hybrid's gaps of these glasses can miss those of real films by about 2 eV either way. Silica's is 9.9 eV against a measured 8.9 (Afanas'ev and Stesmans, 2000), and MgO's barriers on GaN are 2.3 eV for holes and 0.1 for electrons, against a measured 1.2 and 2.8 (Supardan and colleagues, 2019)."], "quench_ps": 15.6, "partly_crystallised": false, "density_g_cm3": 4.533, "optical_permittivity_zz": 4.274, "gap_ev": {"r2scan": 3.113, "hse06": 4.366, "dielectric_dependent_pbe0": 4.953, "dielectric_dependent_pbe0_with_vibrations": 4.797}, "cations": {"Ti": {"anions_around": 5.35, "median_bond_angstrom": 1.926}, "Zn": {"anions_around": 4.4, "median_bond_angstrom": 2.015}}, "largest_force_left_ev_angstrom": 0.06, "structure_from_learned_potential": {"lattice_angstrom": [[11.369, 0.0, 0.0], [0.0, 11.369, 0.0], [0.0, 0.0, 11.369]], "sites_fractional": [["Zn", 0.8093, 0.6273, 0.9624], ["Ti", 0.8001, 0.1938, 0.0996], ["Zn", 0.3626, 0.7149, 0.6178], ["Ti", 0.102, 0.9723, 0.4654], ["Zn", 0.6785, 0.9094, 0.011], ["O", 0.1948, 0.7059, 0.1331], ["O", 0.4274, 0.673, 0.0243], ["O", 0.8259, 0.4333, 0.514], ["O", 0.3511, 0.3381, 0.4494], ["Zn", 0.499, 0.7382, 0.1644], ["O", 0.7928, 0.6897, 0.6749], ["Zn", 0.7602, 0.7259, 0.2076], ["O", 0.1869, 0.8407, 0.5024], ["O", 0.3051, 0.0087, 0.0565], ["Zn", 0.0492, 0.7778, 0.0746], ["Ti", 0.7388, 0.8135, 0.7625], ["O", 0.9822, 0.5161, 0.7286], ["Ti", 0.0827, 0.3862, 0.686], ["O", 0.5004, 0.8726, 0.9501], ["Zn", 0.2815, 0.7477, 0.9778], ["O", 0.4009, 0.881, 0.5647], ["O", 0.5455, 0.5573, 0.8467], ["O", 0.5119, 0.067, 0.6937], ["O", 0.7487, 0.9172, 0.6206], ["O", 0.7375, 0.193, 0.7086], ["O", 0.6175, 0.8328, 0.4512], ["Zn", 0.251, 0.2431, 0.5393], ["O", 0.1255, 0.6761, 0.3493], ["Zn", 0.1627, 0.322, 0.0574], ["O", 0.8123, 0.0149, 0.0604], ["O", 0.1707, 0.4451, 0.8246], ["O", 0.4426, 0.5849, 0.5022], ["Zn", 0.047, 0.5382, 0.9037], ["O", 0.9821, 0.6977, 0.9299], ["O", 0.1239, 0.3999, 0.5318], ["O", 0.2601, 0.4871, 0.2841], ["O", 0.8164, 0.2071, 0.9382], ["O", 0.6405, 0.8425, 0.1674], ["Ti", 0.1439, 0.5654, 0.2164], ["Zn", 0.8662, 0.0444, 0.8976], ["O", 0.4269, 0.2336, 0.1961], ["Zn", 0.9626, 0.7182, 0.3379], ["Zn", 0.5031, 0.4294, 0.4601], ["Ti", 0.9145, 0.4414, 0.1184], ["Zn", 0.3115, 0.3226, 0.283], ["Zn", 0.3316, 0.0036, 0.6599], ["Ti", 0.0288, 0.8307, 0.8333], ["Ti", 0.6097, 0.1289, 0.801], ["Zn", 0.2205, 0.0628, 0.1984], ["O", 0.2212, 0.6207, 0.5813], ["O", 0.7961, 0.9719, 0.3748], ["O", 0.593, 0.3609, 0.3269], ["O", 0.9673, 0.2806, 0.7156], ["Ti", 0.097, 0.7138, 0.5478], ["O", 0.8778, 0.8833, 0.8226], ["O", 0.0434, 0.0264, 0.8299], ["Zn", 0.2428, 0.7917, 0.2952], ["Ti", 0.8619, 0.5515, 0.6313], ["O", 0.7637, 0.1918, 0.483], ["O", 0.7824, 0.5749, 0.1304], ["O", 0.797, 0.7127, 0.3749], ["O", 0.2941, 0.0078, 0.8245], ["Ti", 0.556, 0.2028, 0.2759], ["Ti", 0.5058, 0.7238, 0.8588], ["O", 0.3613, 0.7229, 0.7988], ["Ti", 0.4071, 0.0012, 0.9373], ["Zn", 0.4928, 0.2727, 0.0328], ["O", 0.7817, 0.3581, 0.1689], ["O", 0.9792, 0.2678, 0.3955], ["O", 0.7026, 0.7472, 0.9144], ["O", 0.4042, 0.382, 0.7487], ["Zn", 0.4405, 0.5097, 0.9927], ["O", 0.0731, 0.768, 0.7016], ["Zn", 0.5262, 0.6952, 0.4044], ["O", 0.585, 0.3616, 0.5941], ["Zn", 0.814, 0.0698, 0.6256], ["Ti", 0.798, 0.8448, 0.4684], ["O", 0.7513, 0.4362, 0.7234], ["Zn", 0.982, 0.4381, 0.4262], ["Zn", 0.8447, 0.3396, 0.8384], ["O", 0.5599, 0.4283, 0.0849], ["O", 0.2407, 0.9664, 0.3321], ["Zn", 0.0312, 0.2211, 0.2401], ["O", 0.5222, 0.0623, 0.3532], ["Ti", 0.7371, 0.3183, 0.5892], ["Ti", 0.2825, 0.3306, 0.8366], ["O", 0.1521, 0.8545, 0.9456], ["Ti", 0.565, 0.4196, 0.7605], ["O", 0.9696, 0.843, 0.4826], ["Ti", 0.1581, 0.0461, 0.9517], ["O", 0.2013, 0.257, 0.7053], ["O", 0.0281, 0.0313, 0.3354], ["O", 0.4124, 0.7905, 0.3024], ["O", 0.5764, 0.793, 0.7286], ["Zn", 0.6344, 0.9403, 0.308], ["O", 0.3447, 0.3706, 0.9869], ["O", 0.9706, 0.6043, 0.5152], ["Zn", 0.2748, 0.5037, 0.4701], ["O", 0.5975, 0.304, 0.8559], ["O", 0.8878, 0.4718, 0.9521], ["O", 0.8689, 0.141, 0.2382], ["O", 0.6881, 0.9971, 0.8479], ["Zn", 0.0696, 0.1302, 0.6917], ["O", 0.0734, 0.0365, 0.0856], ["O", 0.1934, 0.2051, 0.934], ["Ti", 0.8968, 0.1335, 0.406], ["O", 0.9706, 0.0702, 0.5544], ["O", 0.4987, 0.131, 0.9372], ["Ti", 0.6507, 0.4714, 0.2022], ["O", 0.9743, 0.2934, 0.0928], ["O", 0.5844, 0.6065, 0.2601], ["O", 0.1923, 0.2327, 0.2044], ["Zn", 0.93, 0.9755, 0.186], ["O", 0.9897, 0.5022, 0.2622], ["Zn", 0.5652, 0.917, 0.6008], ["Zn", 0.3998, 0.9396, 0.3989], ["O", 0.1023, 0.4887, 0.0701], ["O", 0.2036, 0.0778, 0.5608], ["O", 0.9294, 0.8026, 0.1856], ["O", 0.6437, 0.1729, 0.146]]}, "structure_after_r2scan": {"lattice_angstrom": [[11.732, -0.247, 0.33], [-0.247, 11.144, -0.083], [0.33, -0.083, 11.331]], "sites_fractional": [["Zn", 0.822, 0.628, 0.9708], ["Ti", 0.8055, 0.1896, 0.1045], ["Zn", 0.3621, 0.7003, 0.6063], ["Ti", 0.0624, 0.9764, 0.4743], ["Zn", 0.7043, 0.9012, 0.0259], ["O", 0.1963, 0.722, 0.1295], ["O", 0.4334, 0.677, 0.0278], ["O", 0.8381, 0.4284, 0.5187], ["O", 0.3468, 0.3377, 0.4405], ["Zn", 0.5025, 0.7349, 0.1695], ["O", 0.7926, 0.6893, 0.6681], ["Zn", 0.7555, 0.7221, 0.2202], ["O", 0.178, 0.8651, 0.491], ["O", 0.302, 0.0422, 0.0155], ["Zn", 0.0512, 0.7823, 0.0743], ["Ti", 0.7402, 0.8089, 0.7736], ["O", 0.9865, 0.5276, 0.7266], ["Ti", 0.0865, 0.3987, 0.6857], ["O", 0.4233, 0.8622, 0.9128], ["Zn", 0.2913, 0.7892, 0.9996], ["O", 0.3973, 0.877, 0.5667], ["O", 0.5465, 0.5491, 0.8547], ["O", 0.5228, 0.0448, 0.7438], ["O", 0.736, 0.9149, 0.6308], ["O", 0.7335, 0.1938, 0.7135], ["O", 0.6146, 0.8259, 0.4631], ["Zn", 0.2357, 0.2436, 0.5271], ["O", 0.1211, 0.6917, 0.3447], ["Zn", 0.1798, 0.3398, 0.0597], ["O", 0.8332, 0.0099, 0.06], ["O", 0.175, 0.465, 0.818], ["O", 0.4362, 0.5743, 0.4992], ["Zn", 0.0525, 0.5452, 0.9063], ["O", 0.9848, 0.7027, 0.9295], ["O", 0.1221, 0.3995, 0.5259], ["O", 0.2549, 0.496, 0.2767], ["O", 0.8013, 0.1996, 0.9383], ["O", 0.6454, 0.8424, 0.1774], ["Ti", 0.1452, 0.5767, 0.2138], ["Zn", 0.8778, 0.0425, 0.8951], ["O", 0.427, 0.2184, 0.1965], ["Zn", 0.9519, 0.6905, 0.3392], ["Zn", 0.4984, 0.4166, 0.472], ["Ti", 0.9141, 0.4382, 0.1243], ["Zn", 0.316, 0.3315, 0.2744], ["Zn", 0.2691, 0.9644, 0.6298], ["Ti", 0.0333, 0.8393, 0.8301], ["Ti", 0.6294, 0.1211, 0.8354], ["Zn", 0.2923, 0.0905, 0.1806], ["O", 0.2155, 0.6301, 0.5585], ["O", 0.7986, 0.961, 0.3865], ["O", 0.59, 0.3562, 0.3295], ["O", 0.9753, 0.287, 0.7281], ["Ti", 0.0976, 0.7217, 0.537], ["O", 0.8862, 0.8781, 0.8053], ["O", 0.042, 0.0314, 0.8325], ["Zn", 0.244, 0.8107, 0.2927], ["Ti", 0.8672, 0.5514, 0.6359], ["O", 0.7641, 0.1945, 0.4832], ["O", 0.7849, 0.5711, 0.1359], ["O", 0.7914, 0.7003, 0.3857], ["O", 0.2781, 0.0273, 0.7893], ["Ti", 0.5559, 0.1971, 0.2751], ["Ti", 0.4818, 0.7066, 0.851], ["O", 0.3629, 0.6735, 0.7733], ["Ti", 0.4027, 0.0155, 0.8759], ["Zn", 0.4818, 0.2695, 0.0262], ["O", 0.7778, 0.3541, 0.1725], ["O", 0.9863, 0.2667, 0.3721], ["O", 0.7188, 0.7443, 0.9259], ["O", 0.4111, 0.3709, 0.75], ["Zn", 0.4469, 0.5097, 0.0079], ["O", 0.093, 0.7853, 0.696], ["Zn", 0.5221, 0.6916, 0.4044], ["O", 0.593, 0.37, 0.5962], ["Zn", 0.8023, 0.0695, 0.6243], ["Ti", 0.788, 0.8331, 0.4822], ["O", 0.76, 0.434, 0.7293], ["Zn", 0.9901, 0.4331, 0.4243], ["Zn", 0.8462, 0.3392, 0.8434], ["O", 0.5569, 0.4217, 0.0922], ["O", 0.2809, 0.9803, 0.302], ["Zn", 0.0462, 0.1871, 0.2154], ["O", 0.5328, 0.0623, 0.3651], ["Ti", 0.7375, 0.3194, 0.5943], ["Ti", 0.2743, 0.3427, 0.8303], ["O", 0.1477, 0.8688, 0.9454], ["Ti", 0.5633, 0.4115, 0.7674], ["O", 0.9584, 0.8429, 0.4981], ["Ti", 0.1563, 0.0593, 0.9544], ["O", 0.2027, 0.2756, 0.6977], ["O", 0.0277, 0.0286, 0.334], ["O", 0.4103, 0.7786, 0.3093], ["O", 0.5809, 0.7836, 0.7433], ["Zn", 0.6439, 0.9416, 0.3242], ["O", 0.3453, 0.3724, 0.9858], ["O", 0.975, 0.6064, 0.5098], ["Zn", 0.2744, 0.5043, 0.4569], ["O", 0.5944, 0.3013, 0.8676], ["O", 0.8974, 0.4687, 0.9586], ["O", 0.8616, 0.1283, 0.2419], ["O", 0.6989, 0.9806, 0.8689], ["Zn", 0.0662, 0.1396, 0.6983], ["O", 0.0691, 0.0517, 0.0883], ["O", 0.1798, 0.2262, 0.9245], ["Ti", 0.8924, 0.1403, 0.4004], ["O", 0.9544, 0.082, 0.555], ["O", 0.5113, 0.1147, 0.957], ["Ti", 0.6499, 0.4671, 0.2027], ["O", 0.9636, 0.2868, 0.0987], ["O", 0.5881, 0.6064, 0.2601], ["O", 0.202, 0.2411, 0.1947], ["Zn", 0.9297, 0.965, 0.1898], ["O", 0.9874, 0.5145, 0.2632], ["Zn", 0.5537, 0.9051, 0.6204], ["Zn", 0.4051, 0.9376, 0.3977], ["O", 0.1049, 0.4948, 0.071], ["O", 0.1729, 0.0848, 0.5602], ["O", 0.9298, 0.7915, 0.1916], ["O", 0.652, 0.1571, 0.1555]]}, "run_times": ["r²SCAN and HSE06 on the channel's crystal in our DFT code (8 atoms): 8 s on 16 vCPUs (Intel Xeon).", "melt, quench and vibrations of the glass with PET-MAD, 6 runs (120 atoms): 2,623 to 2,769 s each on 4 vCPUs (AMD EPYC).", "r²SCAN relaxation of the glass in our DFT code, 6 runs (120 atoms): 228 to 1,535 s each on 16 vCPUs (AMD EPYC, Intel Xeon).", "levels of the glass in our DFT code, once with HSE06 and twice with dielectric-dependent PBE0, 6 runs (120 atoms): 412 to 1,030 s each on 16 vCPUs (AMD EPYC, Intel Xeon).", "melt and quench of the insulator on the channel with PET-MAD, 10 runs (288 atoms): 1,038 to 1,662 s each on 16 vCPUs (AMD EPYC).", "r²SCAN relaxation of the stack in our DFT code, 10 runs (384 atoms): 211 to 889 s each on 16 vCPUs (AMD EPYC, Intel Xeon)."]}